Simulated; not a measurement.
{"formula": "Sr2GeAsN", "space_group": "P2_1/m", "property": "Bader charges", "method": {"name": "r²SCAN, with Bader's analysis of the density", "program": "our DFT code", "known_error": "In our tests on over 100 crystals, our DFT code's and VASP's mean charges of an element differed by 0.01 e in the median, and by about 0.3 e at most, in perchlorates, where our DFT code's match a calculation with all the electrons."}, "notes": ["Sites are numbered by element in the order of the structure's list, and are given only where an element's atoms differ by 0.05 e or more.", "A Bader charge is not an oxidation state: in a salt it's usually smaller, and in an alloy it also counts how the atoms share the space.", "Our own script averages the atoms' charges, and gives any maximum of the density on a bond between two like atoms of a non-metal or metalloid to those atoms."], "caution": "The crystal's structure or ground state is in some doubt; see the notes after the results.", "structure": {"cell": {"a": 6.711, "b": 3.979, "c": 9.311, "beta": 108.37}, "sites": [["Sr", "2e", 0.2015, 0.25, 0.4498], ["Sr", "2e", 0.2108, 0.25, 0.8748], ["Ge", "2e", 0.5451, 0.25, 0.3109], ["As", "2e", 0.6827, 0.25, 0.8343], ["N", "2e", 0.8231, 0.25, 0.3152]], "relaxed_in": "r²SCAN", "starting_structure": "a calculated one from the Alexandria database"}, "values": {"mean_charges_e": {"Sr": 1.43, "Ge": 0.25, "As": -1.31, "N": -1.8}, "charges_of_unlike_sites_e": {"Sr1": 1.4, "Sr2": 1.46}, "mean_basin_volumes_Å3": {"Sr": 19.7, "Ge": 20.5, "As": 38.1, "N": 20.0}}, "ground_state": {"method": "r²SCAN", "program": "our DFT code", "energy_above_hull_meV_per_atom": 103, "magnetic_order": "none"}, "notes_on_the_results": {"notes": ["The remaining notes are on the crystal's structure and ground state.", "In r²SCAN, a gap as narrow as this crystal's is often half the real one, or less."]}, "run_times": {"this_property": ["Our DFT code, r²SCAN single point with Bader charges (10 atoms, 160 k-points): 40 s on 4 vCPUs (AMD EPYC)."]}}